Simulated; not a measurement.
{"formula": "TiMo5", "space_group": "C2/m", "property": "relaxed structure and formation energy", "method": {"name": "r²SCAN", "program": "dft", "known_error": "On alloys and other crystals with few anions or none in our tests, it missed measured formation enthalpies by 0.05 eV per atom and volumes by 1.5% on average. Its competing phases and elements may have used any of our builds. Put on one zero, their energies agreed within 0.13 meV per atom in nine of ten, but about one magnetic run in fifty ended in another state."}, "notes": ["A learned potential took the relaxation's first steps, and DFT finished it. No distortion of lower symmetry was looked for, except any that an order of spins or orbitals brings, so the crystal may be unstable against one.", "The hull is built from a list of measured and predicted phases of these elements, in the same method. Most of those were relaxed by a learned potential and then loosely by DFT, which in a few left the potential's cell as it was.", "In our tests the cohesive energies of 22 transition metals missed by 0.4 eV per atom on average, and a compound carries its elements' errors in proportion.", "The states at the Fermi level are averaged over about 0.1 eV.", "A label such as Mo1 counts that element's sites, in the structure's order.", "The formation energy is relative to ω-Ti (lower in r²SCAN than its usual form) and bcc Mo.", "Our list of phases has no other structure of this formula, so none was compared."], "values": {"formation_energy_eV_per_atom": -0.115, "energy_above_hull_meV_per_atom": 2, "cohesive_energy_eV_per_atom": 5.59, "band_gap_eV": 0.0, "states_at_fermi_level_per_eV_per_atom": 0.53, "unenhanced_sommerfeld_coefficient_mJ_per_K2_per_mol_of_atoms": 1.25, "density_g_per_cm3": 9.36, "volume_Å3_per_atom": 15.6, "magnetic_order": "none", "dimensions_of_bonding": 3, "is_polar": false, "nearest_neighbours_Å": {"Mo–Mo": 2.69, "Ti–Mo": 2.72}, "neighbours": {"Ti": "14 Mo (8 at 2.72 to 2.77 and 6 at 3.12 Å)", "Mo1": "12 Mo (6 at 2.71 to 2.73 and 6 at 3.15 to 3.16 Å) and 2 Ti at 2.72 Å", "Mo2": "11 Mo (6 at 2.69 to 2.74 and 5 at 3.15 to 3.21 Å) and 3 Ti (2 at 2.75 and 1 at 3.12 Å)", "Mo3": "11 Mo (7 at 2.70 to 2.74 and 4 at 3.14 to 3.16 Å) and 3 Ti (1 at 2.77 and 2 at 3.12 Å)"}, "lowest_mixture_of_other_formulas": [{"formula": "Ti2Mo13", "space_group": "P-1", "share_of_atoms": 0.5, "formation_energy_eV_per_atom": -0.098, "structure_is_by_analogy": true}, {"formula": "TiMo4", "space_group": "R-3m", "share_of_atoms": 0.5, "formation_energy_eV_per_atom": -0.137, "structure_is_from": "OQMD"}], "energy_above_that_mixture_meV_per_atom": 2}, "structure": {"cell": {"a": 9.446, "b": 4.453, "c": 5.432, "beta": 125.01}, "sites": [["Ti", "2a", 0, 0, 0], ["Mo", "2c", 0, 0, 0.5], ["Mo", "4i", 0.3295, 0, 0.6612], ["Mo", "4i", 0.3367, 0, 0.1649]], "relaxed_in": "r²SCAN", "before_relaxation": {"source": "a calculated one from the Open Quantum Materials Database", "space_group": "C2/m", "cell": {"a": 9.478, "b": 4.466, "c": 5.448, "beta": 125.07}, "sites": [["Ti", "2a", 0, 0, 0], ["Mo", "2c", 0, 0, 0.5], ["Mo", "4i", 0.3303, 0, 0.6627], ["Mo", "4i", 0.3359, 0, 0.1651]]}}, "notes_on_the_results": {"notes": ["The relaxed crystal is itself among the listed phases, one from OQMD.", "No lower state came from starting with parallel or opposed spins."]}, "run_times": {"relaxation_and_ground_state": ["The learned potential PET-MAD, first guess at the structure, which DFT may not use (6 atoms): 18 s on 4 vCPUs (AMD EPYC).", "r²SCAN single point, 9 runs: from 10 s (6 atoms, 5×5×5 k-mesh, spin-polarised) to 50 s (12 atoms, 192 k-points, spin-polarised, light settings) on 4 vCPUs, summing to 3.5 min.", "r²SCAN single point (12 atoms, 192 k-points, spin-polarised, light settings): 48 s on 16 vCPUs (AMD EPYC 7R43).", "r²SCAN relaxation, 2 runs (6 atoms, 6 steps): 20 s (420 k-points) and 53 s (972 k-points) on 4 vCPUs (Intel Xeon 6975P-C).", "r²SCAN single point with band energies (6 atoms, 525 k-points, bands at 614 k-points): 26 s on 4 vCPUs (Intel Xeon 6975P-C).", "Together these used 35 vCPU-minutes."]}}